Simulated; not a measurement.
{"formula": "YInSn2", "space_group": "P4/mmm", "property": "Mössbauer parameters", "of": {"nucleus": "119Sn"}, "method": {"name": "r²SCAN", "program": "dft", "known_error": "In our tests its isomer shifts missed 27 measured ones by 0.12 mm/s on average, and its splittings were typically a quarter off, and too large for tin(II)."}, "notes": ["The parameters are for atoms at rest. Velocities are for the γ ray of 23.87 keV. The splitting has the sign of eQVzz, for the excited level's tabulated quadrupole moment Q of −132 mb (Stone, IAEA, INDC(NDS)-0833, 2021).", "The isomer shift is against CaSnO₃ or SnO₂, from the density at the nucleus by a straight line that is fitted to the measured shifts of 27 sites. How well it ranks similar crystals hasn't been tested.", "Spin–orbit coupling is left out, which can move the gradients at and beside In and Sn. In our tests it moved some heavy elements' by next to nothing, and Bi's in Bi₂Se₃ by over half.", "The remaining notes are on the crystal's structure and ground state.", "r²SCAN puts grey tin, the reference for Sn, about 0.1 eV per atom too far below white tin, the metal (against the real difference in Mehl et al., arXiv:2010.07168). So a metal's formation energy can be about 0.1 eV too high for each Sn atom, as our fit to measured intermetallics also finds, with a wide scatter. That changes its energy above the hull only where elemental Sn is a competing phase."], "structure": {"cell": {"a": 4.733, "c": 4.548}, "sites": [["Y", "1a", 0, 0, 0], ["In", "1c", 0.5, 0.5, 0], ["Sn", "2e", 0, 0.5, 0.5]], "relaxed_in": "r²SCAN", "starting_structure": "a calculated one from the Alexandria database"}, "values": {"sites": {"Sn": {"isomer_shift_mm_per_s": 2.42, "quadrupole_splitting_mm_per_s": -1.47, "Vzz_1e21_V_per_m2": 17.5, "asymmetry": 0.32, "Vzz_axis": "at right angles to c"}}}, "ground_state": {"method": "r²SCAN", "program": "dft", "energy_above_hull_meV_per_atom": 36, "magnetic_order": "none"}, "notes_on_the_results": {"notes": ["By Löwdin's projections, Sn's valence shell holds 1.47 s and 2.58 p electrons, of which the p orbital along the axis of Vzz holds 0.71 electrons, and the two across it 0.93 each on average. These counts move charge from anions to cations, so they compare only between sites with like neighbours, and to about 0.03 electron. In our tests such counts followed large changes of a gradient, but not always those of about 10%. In a few test crystals an s electron was worth about +3.6 mm/s of shift, and a p electron −0.4."]}, "run_times": {"this_property": ["r²SCAN single point with electric field gradients (4 atoms, 9,826 k-points): 13 s on 16 vCPUs (AMD EPYC).", "r²SCAN single point with electric field gradients (4 atoms, 3,744 k-points): 21 s on 4 vCPUs (AMD EPYC).", "r²SCAN single point (4 atoms, 2,016 k-points): 23 s on 4 vCPUs (AMD EPYC).", "Together these used 6.4 vCPU-minutes."]}}